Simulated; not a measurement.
{"material": "P6₃/mmc ZrNi₃(0001) on R-3m PdCoO₂(0001)", "family": "joints between two conductors", "design": {"substrate": "PdCoO2", "film": "ZrNi3", "fit": 1}, "method": "One abrupt interface between two stoichiometric slabs in vacuum, at 0 K, with the film strained to the substrate. Indices are on the axes of each space group's standard setting. Each crystal was relaxed beforehand in r²SCAN+rVV10 in VASP. The learned potential PET-MAD ranked its faces and endings, and with D3 chose the arrangement, and but for magnetic metals and some other magnets set the film's thinning and inner displacements and each slab's far face, which DFT holds as they are. r²SCAN+rVV10 in our DFT code (PAW, 480 eV, dipole correction) relaxed up to 6 Å on each side of the interface, and the same atoms of each slab alone, for up to three pairs of endings. The values are those of the pair with the highest work of separation less the cost of its two cuts, which is the potential's less what the bare slabs gain in DFT.", "check_against_measurements": {"summary": "The works were compared with published values for 30 pairs. The 6 pairs of solid elements, whose values rest on estimated surface energies, were 0.27 J/m² off (root mean square), but the 24 of a metal on a carbide, nitride or boride, mostly measured as liquid drops and then raised by 28% (the median by which the solid metals' calculated surface energies exceed their liquids' measured surface tensions), were 1.3 J/m² too high on average, and their differences hardly beat predicting none (1.15 against 1.26 J/m²). The work functions of 41 faces, nearly all of elements, were 0.31 eV off, and 0.11 eV too low on average. Works between other compounds, and the distance, are unchecked. About a fifth of the library was added after this comparison: most of its magnets, ordered alloys and semimetals, every crystal of over 24 atoms, and those with Pr, Nd or a noble gas.", "properties": {"work of separation": {"bar": "missed, with an error in a change of 1.18 J/m², against a bar of 0.45 and 1.44 for predicting no change", "least_change_taken_as_resolved": "1.45 J/m²"}, "contact potential": {"bar": "missed, with an error in a change of 0.41 eV, against a bar of 0.30 and 0.82 for predicting no change", "least_change_taken_as_resolved": "0.45 eV"}}}, "warnings": ["Nothing tests how far the two crystals would react in time, or whether this interface could be grown. Other faces, endings or oxygen contents can give very different values."], "substrate": {"formula": "PdCoO2", "space_group": "R-3m", "lattice_lengths_A": [2.817, 2.817, 17.74], "face": "(0001)", "cells_in_the_ending": 1, "outer_planes_before_relaxing": "Pd, O at 2.0 Å, Co at 3.0 Å", "on_the_relaxed_bare_face": "each element's outermost atom lies at a depth of 0.0 Å for Pd, 2.0 Å for O and 3.0 Å for Co", "bare_work_function_eV": 4.52}, "film": {"formula": "ZrNi3", "space_group": "P6_3/mmc", "lattice_lengths_A": [5.248, 5.248, 4.263], "face": "(0001)", "cells_in_the_ending": 1, "outer_planes_before_relaxing": "ZrNi₃, ZrNi₃ at 2.1 Å", "on_the_relaxed_bare_face": "each element's outermost atom lies at a depth of 0.0 Å for Zr and 0.1 Å for Ni", "note": "The lattice lengths are the unstrained crystal's, and the bare levels the strained film's.", "bare_work_function_eV": 4.68}, "fit": "4 cells of ZrNi₃(0001) on 13 of PdCoO₂(0001), with [2-1-10] along [52-70], in 89.3 Å² and 200 atoms; the film is strained by −3.2% and −3.2% in the plane and +2.9% along its normal", "values": {"work_of_separation_J_per_m2": 4.8, "shortest_distance_across_A": 2.41, "contact_potential_eV": 0.17}, "standard_errors": {}, "definitions": {"work_of_separation_J_per_m2": "The energy to part the interface into two relaxed slabs, with the film still strained.", "shortest_distance_across_A": "The shortest distance between an atom of the substrate and one of the film.", "contact_potential_eV": "The film's work function less the substrate's, on the bare faces that join."}, "search": ["the learned potential PET-MAD, with D3's dispersion, relaxed 32 placings of 2 pairs of endings, and has a work of separation of 4.85 J/m² for this one", "PdCoO₂ ends, before relaxing and in one cell of its face, in Pd, O at 2.0 Å, Co at 3.0 Å", "ZrNi₃ ends, before relaxing and in one cell of its face, in ZrNi₃, ZrNi₃ at 2.1 Å"], "other_endings": ["in the same DFT with PdCoO₂ ending in O, Co at 1.0 Å, O at 1.9 Å, which ranks 0.72 J/m² behind: contact potential −3.21 eV and work of separation 4.06 J/m², with a bare work function of 7.89 eV for PdCoO₂ and Ni–O nearest across (its joined cell's furthest atom, of Ni, moved 0.22 Å)"], "bonding": "shortest distance across 2.41 Å (Ni–Pd, the film's atom first); contacts within 1.17 times their covalent radii and 0.7 Å of both atoms' shortest: Ni–Pd 26.9 per nm² at 2.41–2.90 Å, Zr–Pd 13.4 per nm² at 2.53–2.97 Å", "structure": {"cell_A": [[-2.817, 9.758, 0.0], [-7.043, -7.319, 0.0], [0.0, 0.0, 36.0]], "symbols": "O Co O Pd O Co O Pd O Co O Pd O Co O Pd O Co O Pd O Co O Pd O Co O Pd O Co O Pd O Co O Pd O Co O Pd O Co O Pd O Co O Pd O Co O Pd O Co O Pd O Co O Pd O Co O Pd O Co O Pd O Co O Pd O Co O Pd O Co O Pd O Co O Pd O Co O Pd O Co O Pd O Co O Pd O Co O Pd O Co O Pd Zr Ni Ni Ni Zr Ni Ni Ni Zr Ni Ni Ni Zr Ni Ni Ni Zr Ni Ni Ni Zr Ni Ni Ni Zr Ni Ni Ni Zr Ni Ni Ni Zr Ni Ni Ni Zr Ni Ni Ni Zr Ni Ni Ni Zr Ni Ni Ni Zr Ni Ni Ni Zr Ni Ni Ni Zr Ni Ni Ni Zr Ni Ni Ni Zr Ni Ni Ni Zr Ni Ni Ni Zr Ni Ni Ni Zr Ni Ni Ni Zr Ni Ni Ni Zr Ni Ni Ni Zr Ni Ni Ni Zr Ni Ni Ni", "substrate_atoms": 104, "positions_from_the_learned_potential_A": [[-4.22, -4.06, 6.5], [-5.63, -3.25, 7.37], [-7.04, -2.43, 8.36], [-7.04, -2.44, 10.32], [-7.04, -2.44, 12.31], [-4.23, -4.07, 13.26], [-5.64, -3.25, 14.21], [-5.71, -3.36, 16.32], [-5.63, -1.62, 6.5], [-7.04, -0.81, 7.37], [-8.45, 0.01, 8.36], [-8.45, 0.0, 10.32], [-8.45, -0.0, 12.31], [-5.63, -1.63, 13.27], [-7.04, -0.82, 14.21], [-6.92, -0.82, 16.32], [-7.04, 0.82, 6.5], [-8.45, 1.63, 7.37], [-7.04, -7.31, 8.36], [-9.86, 2.44, 10.32], [-9.86, 2.44, 12.31], [-7.04, 0.81, 13.26], [-8.45, 1.63, 14.19], [-8.45, 1.35, 16.27], [-2.82, -1.62, 6.5], [-4.23, -0.81, 7.37], [-5.63, 0.01, 8.36], [-5.63, 0.0, 10.32], [-5.63, -0.0, 12.31], [-2.82, -1.62, 13.27], [-4.22, -0.8, 14.22], [-4.19, -0.71, 16.34], [-4.22, 0.82, 6.5], [-5.63, 1.63, 7.37], [-7.04, 2.45, 8.36], [-7.04, 2.44, 10.32], [-7.04, 2.44, 12.31], [-4.23, 0.82, 13.27], [-5.62, 1.63, 14.22], [-5.6, 1.67, 16.34], [-5.63, 3.26, 6.5], [-7.04, 4.07, 7.37], [-5.63, -4.87, 8.36], [-5.63, -4.88, 10.32], [-5.64, -4.88, 12.31], [-5.63, 3.25, 13.27], [-7.05, 4.06, 14.22], [-7.02, 4.01, 16.34], [-1.41, 0.82, 6.5], [-2.82, 1.63, 7.37], [-4.22, 2.45, 8.36], [-4.22, 2.44, 10.32], [-4.23, 2.44, 12.31], [-1.41, 0.81, 13.26], [-2.82, 1.63, 14.19], [-2.57, 1.76, 16.26], [-2.82, 3.26, 6.5], [-4.23, 4.07, 7.37], [-5.63, 4.89, 8.36], [-5.63, 4.88, 10.32], [-5.64, 4.88, 12.31], [-2.82, 3.26, 13.26], [-4.23, 4.07, 14.22], [-4.28, 4.08, 16.34], [-4.22, 5.7, 6.5], [-5.63, 6.51, 7.37], [-4.22, -2.43, 8.36], [-4.22, -2.44, 10.32], [-4.22, -2.44, 12.31], [-4.23, 5.69, 13.27], [-5.63, 6.5, 14.19], [-3.06, -3.11, 16.27], [-8.45, 3.26, 6.5], [-7.04, -5.68, 7.37], [-1.41, 2.45, 8.36], [-1.41, 2.44, 10.32], [-1.41, 2.44, 12.31], [-8.45, 3.25, 13.27], [-7.03, -5.7, 14.22], [-6.97, -5.78, 16.34], [-7.04, -4.06, 6.5], [-1.41, 4.07, 7.37], [-2.82, 4.89, 8.36], [-2.81, 4.88, 10.32], [-2.82, 4.88, 12.31], [-7.04, -4.07, 13.27], [-1.4, 4.08, 14.21], [-1.47, 4.18, 16.31], [-8.45, -1.62, 6.5], [-2.82, 6.51, 7.37], [-4.22, 7.33, 8.36], [-4.22, 7.32, 10.32], [-4.23, 7.32, 12.31], [-8.45, -1.62, 13.27], [-2.83, 6.5, 14.22], [-2.93, 6.49, 16.34], [-2.82, 8.14, 6.5], [-1.41, -0.81, 7.37], [-2.82, 0.01, 8.36], [-2.81, 0.0, 10.32], [-2.82, 0.0, 12.31], [-2.82, 8.13, 13.26], [-1.41, -0.81, 14.22], [-1.41, -0.81, 16.35], [-2.11, 6.92, 29.5], [-1.43, 4.47, 29.34], [-6.69, -1.0, 29.34], [-5.98, -3.46, 29.34], [-7.05, -2.44, 27.22], [-7.7, 0.02, 27.25], [-2.48, 5.44, 27.25], [-3.21, 7.97, 27.25], [-2.12, 6.91, 25.07], [-1.49, 4.45, 25.05], [-6.67, -0.94, 25.05], [-5.93, -3.51, 25.05], [-7.05, -2.44, 22.87], [-7.69, 0.02, 22.88], [-2.48, 5.42, 22.88], [-3.23, 7.98, 22.86], [-2.12, 6.91, 20.67], [-1.48, 4.43, 20.68], [-6.7, -0.94, 20.68], [-5.92, -3.49, 20.68], [-7.05, -2.44, 18.46], [-7.77, 0.08, 18.51], [-2.45, 5.36, 18.53], [-3.15, 7.96, 18.48], [-0.7, 2.04, 29.5], [-2.84, 9.35, 29.34], [-8.1, 3.88, 29.34], [-7.39, 1.42, 29.34], [-8.45, 2.44, 27.22], [-6.29, -4.86, 27.25], [-1.07, 0.56, 27.25], [-1.81, 3.09, 27.25], [-0.71, 2.03, 25.07], [-2.9, 9.33, 25.05], [-8.08, 3.94, 25.05], [-7.34, 1.37, 25.05], [-8.47, 2.44, 22.88], [-6.28, -4.85, 22.88], [-1.08, 0.54, 22.86], [-1.81, 3.1, 22.88], [-0.7, 2.03, 20.67], [-2.9, 9.34, 20.64], [-8.08, 3.96, 20.73], [-7.38, 1.38, 20.72], [-8.46, 2.57, 18.45], [-6.24, -4.8, 18.53], [-1.1, 0.61, 18.47], [-1.83, 3.0, 18.51], [-5.63, 3.26, 29.5], [-4.95, 0.81, 29.34], [-3.17, 2.66, 29.34], [-2.46, 0.2, 29.34], [-3.52, 1.22, 27.22], [-4.17, 3.68, 27.25], [-6.0, 1.78, 27.25], [-6.74, 4.31, 27.25], [-5.64, 3.25, 25.07], [-5.01, 0.79, 25.05], [-3.15, 2.72, 25.05], [-2.41, 0.15, 25.05], [-3.52, 1.21, 22.88], [-4.13, 3.68, 22.91], [-6.02, 1.74, 22.91], [-6.76, 4.34, 22.91], [-5.64, 3.25, 20.81], [-5.03, 0.78, 20.73], [-3.14, 2.68, 20.72], [-2.42, 0.15, 20.64], [-3.64, 1.16, 18.45], [-4.19, 3.6, 18.71], [-6.07, 1.83, 18.71], [-6.66, 4.34, 18.72], [-4.23, -1.62, 29.5], [-6.36, 5.69, 29.34], [-4.58, 7.54, 29.34], [-3.86, 5.08, 29.34], [-4.93, 6.1, 27.22], [-2.77, -1.2, 27.25], [-4.59, -3.1, 27.25], [-5.33, -0.57, 27.25], [-4.23, -1.63, 25.07], [-6.42, 5.67, 25.05], [-4.56, 7.6, 25.05], [-3.82, 5.03, 25.05], [-4.93, 6.11, 22.88], [-2.75, -1.2, 22.86], [-4.6, -3.11, 22.88], [-5.34, -0.57, 22.88], [-4.23, -1.62, 20.67], [-6.39, 5.7, 20.72], [-4.56, 7.6, 20.64], [-3.81, 5.02, 20.73], [-4.82, 6.04, 18.45], [-2.8, -1.25, 18.48], [-4.5, -3.08, 18.51], [-5.4, -0.56, 18.53]], "relaxed_positions_A": [[-4.22, -4.06, 6.5], [-5.63, -3.25, 7.37], [-7.04, -2.43, 8.36], [-7.04, -2.44, 10.32], [-7.04, -2.44, 12.31], [-4.22, -4.07, 13.27], [-5.64, -3.25, 14.22], [-5.71, -3.37, 16.32], [-5.63, -1.62, 6.5], [-7.04, -0.81, 7.37], [-8.45, 0.01, 8.36], [-8.45, 0.0, 10.32], [-8.45, 0.0, 12.31], [-5.63, -1.63, 13.27], [-7.04, -0.83, 14.22], [-6.91, -0.82, 16.32], [-7.04, 0.82, 6.5], [-8.45, 1.63, 7.37], [-7.04, -7.31, 8.36], [-9.86, 2.44, 10.32], [-9.86, 2.44, 12.31], [-7.04, 0.81, 13.27], [-8.45, 1.63, 14.22], [-8.42, 1.36, 16.31], [-2.82, -1.62, 6.5], [-4.23, -0.81, 7.37], [-5.63, 0.01, 8.36], [-5.63, 0.0, 10.32], [-5.63, -0.0, 12.31], [-2.82, -1.62, 13.28], [-4.22, -0.8, 14.24], [-4.19, -0.74, 16.36], [-4.22, 0.82, 6.5], [-5.63, 1.63, 7.37], [-7.04, 2.45, 8.36], [-7.04, 2.44, 10.32], [-7.04, 2.44, 12.31], [-4.22, 0.81, 13.27], [-5.62, 1.62, 14.23], [-5.55, 1.66, 16.34], [-5.63, 3.26, 6.5], [-7.04, 4.07, 7.37], [-5.63, -4.87, 8.36], [-5.63, -4.88, 10.32], [-5.63, -4.88, 12.31], [-5.63, 3.25, 13.28], [-7.05, 4.06, 14.23], [-7.04, 3.97, 16.35], [-1.41, 0.82, 6.5], [-2.82, 1.63, 7.37], [-4.22, 2.45, 8.36], [-4.22, 2.44, 10.32], [-4.22, 2.44, 12.31], [-1.4, 0.81, 13.27], [-2.82, 1.62, 14.22], [-2.59, 1.77, 16.31], [-2.82, 3.26, 6.5], [-4.23, 4.07, 7.37], [-5.63, 4.89, 8.36], [-5.63, 4.88, 10.32], [-5.63, 4.88, 12.31], [-2.82, 3.26, 13.27], [-4.23, 4.08, 14.23], [-4.28, 4.11, 16.34], [-4.22, 5.7, 6.5], [-5.63, 6.51, 7.37], [-4.22, -2.43, 8.36], [-4.22, -2.44, 10.32], [-4.22, -2.44, 12.31], [-4.22, 5.69, 13.27], [-5.63, 6.5, 14.22], [-3.07, -3.15, 16.31], [-8.45, 3.26, 6.5], [-7.04, -5.68, 7.37], [-1.41, 2.45, 8.36], [-1.41, 2.44, 10.32], [-1.41, 2.44, 12.31], [-8.45, 3.25, 13.27], [-7.03, -5.7, 14.24], [-6.98, -5.77, 16.36], [-7.04, -4.06, 6.5], [-1.41, 4.07, 7.37], [-2.82, 4.89, 8.36], [-2.81, 4.88, 10.32], [-2.82, 4.88, 12.31], [-7.04, -4.07, 13.27], [-1.4, 4.08, 14.22], [-1.48, 4.17, 16.33], [-8.45, -1.62, 6.5], [-2.82, 6.51, 7.37], [-4.22, 7.33, 8.36], [-4.22, 7.32, 10.32], [-4.23, 7.32, 12.31], [-8.45, -1.63, 13.27], [-2.83, 6.5, 14.24], [-2.91, 6.5, 16.36], [-2.82, 8.14, 6.5], [-1.41, -0.81, 7.37], [-2.82, 0.01, 8.36], [-2.81, 0.0, 10.32], [-2.81, 0.0, 12.31], [-2.81, 8.13, 13.27], [-1.41, -0.81, 14.24], [-1.4, -0.81, 16.32], [-2.12, 6.92, 29.51], [-1.43, 4.47, 29.36], [-6.69, -1.0, 29.36], [-5.98, -3.46, 29.36], [-7.05, -2.44, 27.24], [-7.7, 0.02, 27.27], [-2.48, 5.44, 27.27], [-3.22, 7.97, 27.27], [-2.12, 6.92, 25.08], [-1.49, 4.45, 25.07], [-6.68, -0.93, 25.07], [-5.93, -3.51, 25.07], [-7.05, -2.43, 22.88], [-7.69, 0.02, 22.89], [-2.48, 5.42, 22.9], [-3.23, 7.99, 22.88], [-2.13, 6.91, 20.71], [-1.49, 4.43, 20.7], [-6.7, -0.92, 20.7], [-5.92, -3.5, 20.69], [-7.05, -2.43, 18.51], [-7.77, 0.08, 18.52], [-2.45, 5.39, 18.55], [-3.15, 7.95, 18.48], [-0.71, 2.04, 29.51], [-2.84, 9.35, 29.36], [-8.1, 3.88, 29.36], [-7.39, 1.42, 29.36], [-8.46, 2.44, 27.24], [-6.29, -4.86, 27.27], [-1.08, 0.56, 27.27], [-1.81, 3.09, 27.27], [-0.71, 2.04, 25.08], [-2.9, 9.33, 25.07], [-8.09, 3.95, 25.07], [-7.34, 1.37, 25.07], [-8.47, 2.45, 22.89], [-6.27, -4.85, 22.89], [-1.08, 0.54, 22.88], [-1.82, 3.1, 22.89], [-0.7, 2.04, 20.71], [-2.91, 9.34, 20.67], [-8.08, 3.96, 20.75], [-7.38, 1.39, 20.73], [-8.47, 2.57, 18.53], [-6.26, -4.8, 18.54], [-1.11, 0.63, 18.47], [-1.83, 3.0, 18.53], [-5.64, 3.26, 29.51], [-4.95, 0.81, 29.36], [-3.17, 2.66, 29.36], [-2.46, 0.2, 29.36], [-3.53, 1.22, 27.24], [-4.18, 3.68, 27.27], [-6.01, 1.78, 27.27], [-6.74, 4.31, 27.27], [-5.64, 3.26, 25.08], [-5.02, 0.79, 25.07], [-3.16, 2.73, 25.07], [-2.41, 0.15, 25.07], [-3.53, 1.21, 22.89], [-4.14, 3.68, 22.92], [-6.02, 1.74, 22.92], [-6.76, 4.34, 22.92], [-5.64, 3.26, 20.82], [-5.03, 0.79, 20.75], [-3.15, 2.69, 20.73], [-2.42, 0.15, 20.67], [-3.64, 1.15, 18.54], [-4.18, 3.6, 18.69], [-6.08, 1.83, 18.69], [-6.67, 4.35, 18.7], [-4.23, -1.62, 29.51], [-6.36, 5.69, 29.36], [-4.58, 7.54, 29.36], [-3.87, 5.08, 29.36], [-4.94, 6.1, 27.24], [-2.77, -1.2, 27.27], [-4.6, -3.1, 27.27], [-5.33, -0.57, 27.27], [-4.23, -1.62, 25.08], [-6.42, 5.67, 25.07], [-4.56, 7.6, 25.07], [-3.82, 5.03, 25.07], [-4.93, 6.11, 22.89], [-2.75, -1.2, 22.88], [-4.6, -3.11, 22.89], [-5.35, -0.56, 22.89], [-4.24, -1.61, 20.71], [-6.39, 5.7, 20.73], [-4.56, 7.6, 20.67], [-3.81, 5.02, 20.75], [-4.83, 6.04, 18.53], [-2.81, -1.25, 18.48], [-4.51, -3.06, 18.52], [-5.4, -0.57, 18.54]], "largest_force_eV_per_A": 0.012}, "run_times": ["structure search with the learned potential PET-MAD and D3 (200 atoms): 426 s on 16 vCPUs (AMD EPYC).", "r²SCAN+rVV10 relaxation of a slab in our DFT code, 5 runs (96 to 200 atoms): 103 to 1,338 s each on 16 vCPUs (AMD EPYC, Intel Xeon).", "r²SCAN+rVV10 single point of a slab in our DFT code, 2 runs (200 atoms): 774 to 796 s each on 60 vCPUs (Intel Xeon).", "r²SCAN+rVV10 single point of a slab in our DFT code, 3 runs (96 to 104 atoms): 110 to 295 s each on 16 vCPUs (Intel Xeon)."]}